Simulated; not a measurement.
{"formula": "Ti2FePtSb2", "space_group": "I-42d", "property": "dielectric response", "method": {"name": "r²SCAN perturbation theory, at 0 K", "program": "dft"}, "notes": ["In our tests on crystals that have gaps under 1.5 eV and no Pb or Bi, the electronic permittivity was up to 40% off.", "The indices and the reflectance, at normal incidence, hold well below the gap and above the vibrations, and the polarisability is by Clausius and Mossotti's relation. A single permittivity is a mean over directions, and the single index and the reflectance follow from the mean electronic permittivity. The principal indices are listed lowest first, and the birefringence is their spread.", "Tensors have x along a and y in the plane of a and b, and a Born tensor is that of the atom at its site's listed position, with a row for each direction of the field.", "The listed frequencies are harmonic, at Γ and transverse, with each degenerate set given once. Stability away from Γ wasn't calculated.", "The static permittivity is for a cell that keeps its shape, so it leaves out any part from a piezoelectric strain.", "The values leave out spin–orbit coupling."], "caution": "Some of these results are doubtful; see the notes after them.", "structure": {"cell": {"a": 6.056, "c": 11.966}, "sites": [["Ti", "8d", 0.2374, 0.25, 0.125], ["Fe", "4a", 0, 0, 0], ["Pt", "4b", 0, 0, 0.5], ["Sb", "8d", 0.769, 0.25, 0.125]], "relaxed_in": "r²SCAN", "starting_structure": "a calculated one from the Open Quantum Materials Database"}, "values": {"static_permittivity": 32.5, "electronic_permittivity": 19.3, "ionic_permittivity": 13.2, "refractive_index": 4.39, "principal_refractive_indices": [4.351, 4.409, 4.409], "birefringence": 0.057, "reflectance_below_the_gap": 0.396, "electronic_polarisability_Å3_per_formula_unit": 22.5, "static_permittivity_tensor": [[31.8, 0, 0], [0, 31.8, 0], [0, 0, 33.9]], "electronic_permittivity_tensor": [[19.4, 0, 0], [0, 19.4, 0], [0, 0, 18.9]], "born_charges_e": [{"site": "Ti", "mean": 3.22, "tensor": [[3.16, 0, 0], [0, 3.27, 0.91], [0, 0.82, 3.23]]}, {"site": "Fe", "mean": -7.13, "tensor": [[-7.16, 0.52, 0], [-0.52, -7.16, 0], [0, 0, -7.09]]}, {"site": "Pt", "mean": -4.06, "tensor": [[-4.01, -0.27, 0], [0.27, -4.01, 0], [0, 0, -4.16]]}, {"site": "Sb", "mean": 2.38, "tensor": [[2.42, 0, 0], [0, 2.32, 0.14], [0, 0.22, 2.4]]}], "infrared_active_frequencies_cm-1": [100, 105, 132, 152, 157, 185, 201, 220, 228, 243, 262, 267, 268, 282], "permittivity_that_each_adds": [0.06, 0.55, 0.3, 0.01, 1.33, 0.94, 2.93, 0.21, 0.18, 2.0, 0.11, 0.9, 0.9, 2.81], "other_optical_frequencies_cm-1": [106, 121, 132, 137, 155, 258, 265, 273, 289, 289], "highest_polar_longitudinal_frequency_cm-1": 326}, "ground_state": {"method": "r²SCAN", "program": "dft", "energy_above_hull_meV_per_atom": 0, "magnetic_order": "none"}, "notes_on_the_results": {"notes": ["The k-mesh may be coarse for the vibrations. It wasn't refined further, since a small error in their forces would change the static permittivity by under 4%.", "The least direct gap is only 1.05 eV in r²SCAN, whose gaps are usually too narrow, so the electronic permittivity and the figures that grow with it may be too large. In our tests r²SCAN's ε∞ was 7% above measurement in GaAs, but 29% in Cu₂O, whose band edge has d states.", "Of the 13.2 that the ions add to the mean permittivity, 2.93 comes from the vibration at 201 cm⁻¹ (kinetic energy 66% Ti, 17% Fe and 16% Sb), 2.81 from that at 282 cm⁻¹ (52% Ti and 44% Fe) and 2.00 from that at 243 cm⁻¹ (59% Fe and 32% Sb). The lowest vibration that adds 0.1 or more is at 105 cm⁻¹ (57% Sb, 19% Pt and 15% Fe), and adds 0.55. The polar vibrations' mean frequency, weighted by what each adds and taken over inverse squares, is 201 cm⁻¹.", "The lowest optical vibration's kinetic energy is 50% Pt and 39% Sb, and the highest one's 77% Ti and 23% Sb.", "The remaining notes are on the crystal's structure and ground state.", "Without spin–orbit coupling, a narrow gap in r²SCAN of a compound of Sb, Te, Hg or Tl can be too wide as well as too narrow."], "on_the_method": {"known_error": "In our tests against measurements, in r²SCAN, electronic permittivities over 5, in transition metals' compounds, were typically 16% too high (12 crystals), and static ones from 20 to 40 were 16% off (20, mostly measured at room temperature)."}}, "run_times": {"this_property": ["r²SCAN DFPT Γ-point phonons, permittivity and Born charges with their ground state (12 atoms, 5×5×5 k-mesh, further k-points of its own for the field's response): 55 s on 16 vCPUs (AMD EPYC)."]}}